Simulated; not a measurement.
{"series": "A free film of polar orthorhombic (Pca2₁) HfO2 with (110) faces, 8 layers of cations thick, at its crystal's own lattice, bare", "what_changes": "the cell, in which a larger one allows more reconstructions", "about": "These values are gathered from the members' own records, and the series may have further members that aren't given here. A pair of members is compared in the methods that have both. The methods disagree on it if two put it in opposite orders, each by more than any stated margin, and it's otherwise too close to tell if one is within that margin. Signs are counted likewise. A percentage is null where the mean size is within the margin. Agreement between methods doesn't show that they're right.", "quantities": [{"quantity": "the mean surface energy of its two faces, in J/m²", "methods_and_checks": ["Single points, in VASP unless another code is named, on r²SCAN+rVV10 structures that the learned potential PET-MAD searched, at 0 K with static nuclei. One-shot HSE06 is HSE06's energy and levels on r²SCAN+rVV10's orbitals, without self-consistency. r²SCAN+rVV10's bare surface energies, as means over Wulff shapes, against 17 measured on oxides, nearly all by calorimetry on powders: 28% off on average (our mark is 25%), and 7 are too large in size; the changes between them are 79% off (mark 50%), and 37 of 49 go the right way. This missed our marks. The measurements disagree too: monoclinic ZrO2 has 3.45 J/m² by its heat of solution (Radha et al., 2009), and 1.93 by that of adsorbing water (Drazin and Castro, 2015). r²SCAN+rVV10's shifts of the outer atoms, against 18 from diffraction on TiO2, Al2O3, MgO and ZnO: 64% off on average (our mark is 40%), and 12 are too large in size; 16 of 18 have the right sign. This missed our marks. A search with twice the effort, from another seed, found a lower form, by over 0.02 J/m², in 0 of 40 bare films that keep their phase. The largest gain was 0.00 J/m², or 0% of their mean surface energy. The records give the forms so found, but a film with no such start may have missed as much."], "members": [{"member": "1×1", "r²SCAN+rVV10": 2.073, "r²SCAN": 1.823, "PBEsol": 1.682, "LDA": 1.873, "one-shot HSE06": 1.672, "HSE06": 1.665}, {"member": "1×2", "r²SCAN+rVV10": 2.073, "r²SCAN": 1.822, "PBEsol": 1.682, "LDA": 1.874, "one-shot HSE06": 1.671}, {"member": "2×1", "note": "It was cut through a plane of cations, which left at least one face grooved or stepped, with its outer plane only partly filled. Its layers here are equal groups of cations in order of their heights as cut, and one may span two planes. Its cut leaves two unlike faces.", "r²SCAN+rVV10": 2.038, "r²SCAN": 1.754, "PBEsol": 1.638, "LDA": 1.893, "one-shot HSE06": 1.572}], "agreement": {"margin": 0.02, "all methods": {"on_each_member's_sign": {"agree": 3, "disagree": 0}, "on_each_pair's_order": {"agree": 0, "disagree": 0, "too_close_to_tell": 3}}, "r²SCAN against r²SCAN+rVV10": {"on_each_member's_sign": {"agree": 3, "disagree": 0}, "on_each_pair's_order": {"agree": 2, "disagree": 0, "too_close_to_tell": 1}, "mean_difference": -0.262, "mean_absolute_difference_as_percent_of_the_mean_size": 12.7, "mean_absolute_difference_in_changes_between_members_as_percent_of_their_mean_size": 97.1}, "PBEsol against r²SCAN+rVV10": {"on_each_member's_sign": {"agree": 3, "disagree": 0}, "on_each_pair's_order": {"agree": 2, "disagree": 0, "too_close_to_tell": 1}, "mean_difference": -0.394, "mean_absolute_difference_as_percent_of_the_mean_size": 19.1, "mean_absolute_difference_in_changes_between_members_as_percent_of_their_mean_size": 25.7}, "LDA against r²SCAN+rVV10": {"on_each_member's_sign": {"agree": 3, "disagree": 0}, "on_each_pair's_order": {"agree": 0, "disagree": 0, "too_close_to_tell": 3}, "mean_difference": -0.181, "mean_absolute_difference_as_percent_of_the_mean_size": 8.8, "mean_absolute_difference_in_changes_between_members_as_percent_of_their_mean_size": 157.1}, "one-shot HSE06 against r²SCAN+rVV10": {"on_each_member's_sign": {"agree": 3, "disagree": 0}, "on_each_pair's_order": {"agree": 2, "disagree": 0, "too_close_to_tell": 1}, "mean_difference": -0.423, "mean_absolute_difference_as_percent_of_the_mean_size": 20.5, "mean_absolute_difference_in_changes_between_members_as_percent_of_their_mean_size": 185.7}}}, {"quantity": "the film's energy over the compound's usual crystal, in meV per cation", "methods_and_checks": ["Single points, in VASP unless another code is named, on r²SCAN+rVV10 structures that the learned potential PET-MAD searched, at 0 K with static nuclei. One-shot HSE06 is HSE06's energy and levels on r²SCAN+rVV10's orbitals, without self-consistency. r²SCAN+rVV10's bare surface energies, as means over Wulff shapes, against 17 measured on oxides, nearly all by calorimetry on powders: 28% off on average (our mark is 25%), and 7 are too large in size; the changes between them are 79% off (mark 50%), and 37 of 49 go the right way. This missed our marks. The measurements disagree too: monoclinic ZrO2 has 3.45 J/m² by its heat of solution (Radha et al., 2009), and 1.93 by that of adsorbing water (Drazin and Castro, 2015). r²SCAN+rVV10's shifts of the outer atoms, against 18 from diffraction on TiO2, Al2O3, MgO and ZnO: 64% off on average (our mark is 40%), and 12 are too large in size; 16 of 18 have the right sign. This missed our marks. A search with twice the effort, from another seed, found a lower form, by over 0.02 J/m², in 0 of 40 bare films that keep their phase. The largest gain was 0.00 J/m², or 0% of their mean surface energy. The records give the forms so found, but a film with no such start may have missed as much."], "members": [{"member": "1×1", "r²SCAN+rVV10": 635.0, "r²SCAN": 580.5, "PBEsol": 538.8, "LDA": 581.8, "one-shot HSE06": 547.8, "HSE06": 546.4}, {"member": "1×2", "r²SCAN+rVV10": 634.9, "r²SCAN": 580.3, "PBEsol": 538.7, "LDA": 582.0, "one-shot HSE06": 547.6}, {"member": "2×1", "note": "It was cut through a plane of cations, which left at least one face grooved or stepped, with its outer plane only partly filled. Its layers here are equal groups of cations in order of their heights as cut, and one may span two planes. Its cut leaves two unlike faces.", "r²SCAN+rVV10": 625.0, "r²SCAN": 561.0, "PBEsol": 526.3, "LDA": 587.3, "one-shot HSE06": 519.4}], "agreement": {"margin": 3.0, "all methods": {"on_each_member's_sign": {"agree": 3, "disagree": 0}, "on_each_pair's_order": {"agree": 0, "disagree": 2, "too_close_to_tell": 1}}, "r²SCAN against r²SCAN+rVV10": {"on_each_member's_sign": {"agree": 3, "disagree": 0}, "on_each_pair's_order": {"agree": 2, "disagree": 0, "too_close_to_tell": 1}, "mean_difference": -57.7, "mean_absolute_difference_as_percent_of_the_mean_size": 9.1, "mean_absolute_difference_in_changes_between_members_as_percent_of_their_mean_size": 95.0}, "PBEsol against r²SCAN+rVV10": {"on_each_member's_sign": {"agree": 3, "disagree": 0}, "on_each_pair's_order": {"agree": 2, "disagree": 0, "too_close_to_tell": 1}, "mean_difference": -97.0, "mean_absolute_difference_as_percent_of_the_mean_size": 15.4, "mean_absolute_difference_in_changes_between_members_as_percent_of_their_mean_size": 25.0}, "LDA against r²SCAN+rVV10": {"on_each_member's_sign": {"agree": 3, "disagree": 0}, "on_each_pair's_order": {"agree": 0, "disagree": 2, "too_close_to_tell": 1}, "mean_difference": -47.9, "mean_absolute_difference_as_percent_of_the_mean_size": 7.6, "mean_absolute_difference_in_changes_between_members_as_percent_of_their_mean_size": 155.0}, "one-shot HSE06 against r²SCAN+rVV10": {"on_each_member's_sign": {"agree": 3, "disagree": 0}, "on_each_pair's_order": {"agree": 2, "disagree": 0, "too_close_to_tell": 1}, "mean_difference": -93.4, "mean_absolute_difference_as_percent_of_the_mean_size": 14.8, "mean_absolute_difference_in_changes_between_members_as_percent_of_their_mean_size": 184.0}}}, {"quantity": "the film's gap, in eV", "methods_and_checks": ["Single points, in VASP unless another code is named, on r²SCAN+rVV10 structures that the learned potential PET-MAD searched, at 0 K with static nuclei. One-shot HSE06 is HSE06's energy and levels on r²SCAN+rVV10's orbitals, without self-consistency. The crystals' ionisation energies in HSE06, one-shot or self-consistent, against 9 from photoemission on oxides and GaN: 7% off on average (our mark is 10%), and 3 are too large in size; the changes between them are 71% off (mark 50%), and 24 of 27 go the right way. This missed our marks. A search with twice the effort, from another seed, found a lower form, by over 0.02 J/m², in 0 of 40 bare films that keep their phase. The largest gain was 0.00 J/m², or 0% of their mean surface energy. The records give the forms so found, but a film with no such start may have missed as much. One-shot gaps are wider than self-consistent ones by 10% in TiO2, 32% in CeO2, and within 5% of them in our other compounds that had both."], "members": [{"member": "1×1", "r²SCAN+rVV10": 4.24, "one-shot HSE06": 5.22, "HSE06": 5.1}, {"member": "1×2", "r²SCAN+rVV10": 4.25, "one-shot HSE06": 5.22}, {"member": "2×1", "note": "It was cut through a plane of cations, which left at least one face grooved or stepped, with its outer plane only partly filled. Its layers here are equal groups of cations in order of their heights as cut, and one may span two planes. Its cut leaves two unlike faces.", "r²SCAN+rVV10": 4.42, "one-shot HSE06": 5.54}], "agreement": {"margin": 0.05, "all methods": {"on_each_member's_sign": {"agree": 3, "disagree": 0}, "on_each_pair's_order": {"agree": 2, "disagree": 0, "too_close_to_tell": 1}}, "one-shot HSE06 against r²SCAN+rVV10": {"on_each_member's_sign": {"agree": 3, "disagree": 0}, "on_each_pair's_order": {"agree": 2, "disagree": 0, "too_close_to_tell": 1}, "mean_difference": 1.02, "mean_absolute_difference_as_percent_of_the_mean_size": 23.8, "mean_absolute_difference_in_changes_between_members_as_percent_of_their_mean_size": 83.3}}}, {"quantity": "the crystal's ionisation energy through the film's faces, as their mean, in eV", "methods_and_checks": ["Single points, in VASP unless another code is named, on r²SCAN+rVV10 structures that the learned potential PET-MAD searched, at 0 K with static nuclei. One-shot HSE06 is HSE06's energy and levels on r²SCAN+rVV10's orbitals, without self-consistency. The crystals' ionisation energies in HSE06, one-shot or self-consistent, against 9 from photoemission on oxides and GaN: 7% off on average (our mark is 10%), and 3 are too large in size; the changes between them are 71% off (mark 50%), and 24 of 27 go the right way. This missed our marks. A search with twice the effort, from another seed, found a lower form, by over 0.02 J/m², in 0 of 40 bare films that keep their phase. The largest gain was 0.00 J/m², or 0% of their mean surface energy. The records give the forms so found, but a film with no such start may have missed as much. One-shot gaps are wider than self-consistent ones by 10% in TiO2, 32% in CeO2, and within 5% of them in our other compounds that had both."], "members": [{"member": "1×1", "r²SCAN+rVV10": 6.24, "one-shot HSE06": 6.99, "HSE06": 6.92}, {"member": "1×2", "r²SCAN+rVV10": 6.25, "one-shot HSE06": 7.0}, {"member": "2×1", "note": "It was cut through a plane of cations, which left at least one face grooved or stepped, with its outer plane only partly filled. Its layers here are equal groups of cations in order of their heights as cut, and one may span two planes. Its cut leaves two unlike faces.", "r²SCAN+rVV10": 7.08, "one-shot HSE06": 7.83}], "agreement": {"margin": 0.05, "all methods": {"on_each_member's_sign": {"agree": 3, "disagree": 0}, "on_each_pair's_order": {"agree": 2, "disagree": 0, "too_close_to_tell": 1}}, "one-shot HSE06 against r²SCAN+rVV10": {"on_each_member's_sign": {"agree": 3, "disagree": 0}, "on_each_pair's_order": {"agree": 2, "disagree": 0, "too_close_to_tell": 1}, "mean_difference": 0.75, "mean_absolute_difference_as_percent_of_the_mean_size": 11.5, "mean_absolute_difference_in_changes_between_members_as_percent_of_their_mean_size": 0.0}}}, {"quantity": "the mean surface stress, in N/m", "methods_and_checks": ["Single points, in VASP unless another code is named, on r²SCAN+rVV10 structures that the learned potential PET-MAD searched, at 0 K with static nuclei. One-shot HSE06 is HSE06's energy and levels on r²SCAN+rVV10's orbitals, without self-consistency. It hasn't been checked against measurements. A search with twice the effort, from another seed, found a lower form, by over 0.02 J/m², in 0 of 40 bare films that keep their phase. The largest gain was 0.00 J/m², or 0% of their mean surface energy. The records give the forms so found, but a film with no such start may have missed as much."], "members": [{"member": "1×1", "r²SCAN+rVV10": -0.97}, {"member": "1×2", "r²SCAN+rVV10": -0.93}, {"member": "2×1", "note": "It was cut through a plane of cations, which left at least one face grooved or stepped, with its outer plane only partly filled. Its layers here are equal groups of cations in order of their heights as cut, and one may span two planes. Its cut leaves two unlike faces.", "r²SCAN+rVV10": 0.72}]}, {"quantity": "the polar shift in the film's middle, as a percentage of the crystal's", "methods_and_checks": ["Single points, in VASP unless another code is named, on r²SCAN+rVV10 structures that the learned potential PET-MAD searched, at 0 K with static nuclei. One-shot HSE06 is HSE06's energy and levels on r²SCAN+rVV10's orbitals, without self-consistency. It hasn't been checked against measurements. A search with twice the effort, from another seed, found a lower form, by over 0.02 J/m², in 0 of 40 bare films that keep their phase. The largest gain was 0.00 J/m², or 0% of their mean surface energy. The records give the forms so found, but a film with no such start may have missed as much."], "members": [{"member": "1×1", "r²SCAN+rVV10": 98.0}, {"member": "1×2", "r²SCAN+rVV10": 98.0}, {"member": "2×1", "note": "It was cut through a plane of cations, which left at least one face grooved or stepped, with its outer plane only partly filled. Its layers here are equal groups of cations in order of their heights as cut, and one may span two planes. Its cut leaves two unlike faces.", "r²SCAN+rVV10": 93.0}]}]}